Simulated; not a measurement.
{"formula": "Cs2CaEuSb2", "space_group": "P-4m2", "property": "Mössbauer parameters", "of": {"nucleus": "151Eu"}, "method": {"name": "r²SCAN+rVV10", "program": "dft", "known_error": "In our tests its isomer shifts missed 26 measured ones by 1.3 mm/s on average, of a range of 14."}, "notes": ["The parameters are for atoms at rest. Velocities are for the γ ray of 21.54 keV. The coupling is eQVzz, for the ground level's tabulated quadrupole moment Q of +903 mb (Stone, IAEA, INDC(NDS)-0833, 2021).", "The isomer shift is against EuF₃, from the density at the nucleus by a straight line that is fitted to the measured shifts of 26 sites. It spreads the shifts of Eu(II) about half as widely again as they are measured. For Eu(III) it has held only in oxides and a fluoride. Beside Cl and Br, r²SCAN left that ion partly divalent, and its shift 4 mm/s too low. We haven't compared this nucleus's calculated couplings with measured ones.", "Spin–orbit coupling is left out, which can move the gradients at and beside Eu and Sb. In our tests it moved some heavy elements' by next to nothing, and Bi's in Bi₂Se₃ by over half.", "The gradients are those of the magnetic state, whose order, uneven filling of the orbitals or slight distortion can give a site a gradient or an asymmetry that the structure's symmetry forbids.", "The remaining notes are on the crystal's structure and ground state.", "r²SCAN can make the volume of a compound of divalent Eu 5% too small.", "r²SCAN puts europium's filled 4f states too high, so the real gap may be much wider than r²SCAN's.", "With spin–orbit coupling a gap in r²SCAN+rVV10 is usually too narrow, so it needn't be nearer the real one than the gap without.", "r²SCAN+rVV10 can choose the wrong magnetic order, or give one to a crystal that really has none."], "values": {"sites": {"Eu": {"isomer_shift_mm_per_s": -9.6, "quadrupole_coupling_mm_per_s": 8.91, "Vzz_1e21_V_per_m2": 7.09, "asymmetry": 0, "Vzz_axis": "along c"}}}, "structure": {"cell": {"a": 5.485, "c": 8.763}, "sites": [["Cs", "2g", 0, 0.5, 0.367], ["Ca", "1a", 0, 0, 0], ["Eu", "1b", 0.5, 0.5, 0], ["Sb", "2g", 0, 0.5, 0.8092]], "relaxed_in": "r²SCAN+rVV10", "starting_structure": "a calculated one from the Open Quantum Materials Database"}, "ground_state": {"method": "r²SCAN+rVV10", "program": "dft", "energy_above_hull_meV_per_atom": 2, "magnetic_order": "antiferromagnetic"}, "notes_on_the_results": {"notes": ["No hyperfine field is given, since in our tests at Eu and Gd its contact part was 3 to 8 times the whole measured field."]}, "run_times": {"this_property": ["r²SCAN+rVV10 single point with electric field gradients (12 atoms, 96 k-points, spin-polarised): 18 s on 16 vCPUs (AMD EPYC)."]}}